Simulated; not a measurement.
{"formula": "Cu2ScInO4", "space_group": "P-3m1", "property": "point defect", "of": {"defect": "Mg on Sc's site"}, "method": {"name": "HSE06 supercell at one k-point, with the atoms held where r²SCAN left them after a search in PBEsol, and corrected for its size", "program": "VASP 6.6.1, with our DFT code for the band gap and the permittivities, and pydefect 0.10.1 for the correction", "known_error": "Only two deep acceptors' levels were checked, which were 0.06 and 0.13 eV deeper than measured; it binds localised holes less deeply than our study in r²SCAN, by up to 2 eV in the widest gaps."}, "notes": ["Charges from +1 to −1 were calculated, in a supercell of 72 atoms whose images lie 9.8 Å apart. There, at one mean-value k-point, away from Γ, VASP relaxed eight defect structures with PBEsol, and then, with r²SCAN, the best at each charge that the defect held. A relaxation stops, often at its first step in the second functional, once it is predicted to gain under 4 meV more in the first or 8 meV in the second, and that gain is counted. One that runs out of steps may have up to 50 meV left. The size correction (after Kumagai and Oba) uses a static permittivity of 7.3 to 12.2 by axis.", "Only the nearest neighbours are listed, so longer bonds may be left out.", "The remaining notes are on the crystal's structure and ground state.", "r²SCAN binds monovalent Cu in oxides too weakly against divalent Cu and the metal, by about 0.1 eV for each Cu atom in our test against measurement. So it makes Cu₂O unstable against CuO and Cu, though the real one is stable.", "r²SCAN puts Cu's and Ag's filled d levels too high, so such a compound's gap is typically 0.8 to 1.5 eV too narrow, and can close."], "caution": "Some of these results are doubtful; see the notes after them.", "structure": {"cell": {"a": 3.26, "c": 11.46}, "sites": [["Cu", "2d", "1/3", "2/3", 0.2455], ["Sc", "1a", 0, 0, 0], ["In", "1b", 0, 0, 0.5], ["O", "2d", "1/3", "2/3", 0.0871], ["O", "2d", "1/3", "2/3", 0.4056]], "relaxed_in": "r²SCAN", "starting_structure": "a calculated one from the Open Quantum Materials Database"}, "values": {"host_band_gap_eV": 2.11, "stable_charges": [0, -1], "further_charges_may_be_stable": true, "transition_levels": [{"charges": "0/-1", "above_valence_band_eV": null, "below_conduction_band_eV": null}]}, "ground_state": {"method": "r²SCAN", "program": "our DFT code", "energy_above_hull_meV_per_atom": 19, "magnetic_order": "none"}, "notes_on_the_results": {"notes": ["VASP then ran HSE06 on two of the defect's structures and on the perfect cell, with the atoms held. Those are the states that were stable in r²SCAN or might become so, and the hybrid hasn't tested any other charge. The valence-band top is the perfect cell's highest level, moved by r²SCAN's step from its k-point to the true top, and the gap of 2.1 eV is HSE06's by our DFT code.", "As the Fermi level rises through the gap, the defect's charge goes from 0 to −1. (0/−1) isn't settled: at a charge of 0, the study in r²SCAN, with self-interaction taken out, traps its hole, and the hybrid binds it less than that study does, and by under 0.6 eV if at all, on a structure from that study. It isn't known whether the defect can turn positive.", "Counting from the valence-band top, the study from r²SCAN's energies, in the same gap, has (0/−1) at 0.35 eV. That study's energy at a charge of 0 isn't plain r²SCAN's, whose self-interaction tends to spread a carrier. The trapped hole's energy is taken from its orbital, as calculated in the same structure without that carrier.", "At a charge of −1, it has 6 O at 2.14 Å, where Sc had 6 O at 2.13 Å.", "With self-interaction taken out, the study in r²SCAN traps a hole 0.35 eV from the valence-band top, at a charge of 0. Methods can differ by half an eV or more on such a carrier, even on one structure.", "These further numbers aren't settled. A state at a charge of 0 isn't counted, since a carrier is bound less than in r²SCAN with its self-interaction taken out. If it is counted, then by HSE06's own states, at 0 and −1, (0/−1) lies 0.24 eV above the valence-band top. The energy of so spread a hole depends on the cell. At its one k-point, the perfect crystal's highest filled level lies 0.03 eV below the valence-band top, and the hole gains up to 0.14 eV by exchange with itself.", "No starting structure put a second hole into the first one's distortion, so a state with two may lie lower than any here, which would deepen its level or add one."]}, "run_times": {"this_property": ["Our DFT code, r²SCAN single point (8 atoms, 98 k-points): 5 s on 4 vCPUs (Intel Xeon).", "Our DFT code, HSE06 single point with band energies (8 atoms, 192 k-points, bands at 4 k-points): 53 s on 16 vCPUs (Intel Xeon).", "Our DFT code, r²SCAN single point with band energies (8 atoms, 225 k-points, bands at 4 k-points): 4 s on 4 vCPUs (Intel Xeon).", "Our DFT code, r²SCAN DFPT Γ-point phonons, permittivity and Born charges with their ground state (8 atoms, 192 k-points, further k-points of its own for the field's response): 23 s on 16 vCPUs (AMD EPYC).", "pydefect, finite-size charge corrections, 11 runs: 2 to 3 s each on 4 vCPUs, summing to 24 s.", "Its runs, timed or not, include those on the perfect crystal, and the semilocal search for the defect's structures."]}}